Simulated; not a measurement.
{"material": "amorphous Zn₇₈W₁₅In₇ oxide", "nominal_atomic_percent": {"In": 3.0, "O": 57.17, "W": 6.42, "Zn": 33.4}, "how_its_cells_were_made": "The learned potential PET-MAD-S 1.6 cooled 6 melts of about 101 atoms (starting temperature 2200 to 2300 K) at 49 to 51 K/ps, with its pressure corrected to DFT's, to 45% of their starting temperature, and then to 300 K in a few ps. VASP, in r²SCAN+rVV10 without spin, then relaxed each glass's atoms and volume at 0 K. Springs kept the hot anions from pairing. So fast a quench leaves more disorder than a real glass has, and the composition may really crystallise or unmix.", "cell": "Number 1 of 6. One cell's values scatter about the glass's.", "atoms_in_the_cell": {"In": 4, "O": 57, "W": 6, "Zn": 33}, "structure": {"method": "A learned potential's quench, last relaxed in r²SCAN+rVV10 by our DFT code.", "cubic_cell_side_angstrom": 10.723, "positions_angstrom": {"In": [[3.56, 4.75, 6.06], [0.52, 5.09, 9.9], [9.16, 1.69, 7.12], [1.7, 7.5, 7.92]], "O": [[6.14, 8.87, 6.11], [8.04, 6.41, 0.14], [1.45, 10.58, 3.76], [8.78, 5.18, 2.33], [1.83, 0.69, 7.33], [10.46, 3.3, 7.24], [5.19, 1.27, 6.75], [1.5, 0.97, 0.63], [9.88, 3.54, 10.33], [10.43, 6.25, 8.33], [4.7, 3.47, 4.72], [7.53, 2.42, 8.14], [8.06, 7.74, 2.73], [2.71, 5.21, 3.96], [9.59, 1.93, 2.62], [10.06, 9.64, 1.4], [6.35, 7.77, 9.15], [4.45, 0.74, 3.79], [3.39, 9.52, 5.83], [2.35, 3.01, 5.94], [7.62, 1.53, 4.99], [3.89, 7.55, 7.4], [1.82, 3.37, 9.4], [4.65, 4.43, 7.86], [2.47, 8.81, 1.78], [10.61, 4.8, 4.83], [7.38, 4.44, 5.17], [0.51, 9.02, 6.83], [8.74, 7.21, 6.03], [10.07, 0.86, 9.0], [9.36, 9.86, 4.29], [3.7, 3.47, 1.44], [7.16, 9.92, 10.63], [1.84, 6.01, 6.41], [5.9, 7.73, 1.25], [1.76, 2.83, 3.27], [4.69, 10.31, 0.73], [7.43, 0.12, 2.73], [5.05, 5.02, 10.5], [1.59, 9.02, 9.59], [0.85, 4.56, 1.54], [6.09, 5.21, 2.27], [5.17, 2.3, 10.0], [7.37, 3.66, 0.25], [4.22, 8.13, 3.93], [5.98, 2.45, 2.1], [4.0, 8.14, 10.31], [9.28, 8.68, 9.08], [10.23, 1.35, 5.23], [3.07, 6.05, 1.56], [5.16, 6.23, 5.49], [5.02, 10.14, 8.61], [8.29, 10.46, 7.28], [0.26, 6.87, 0.38], [7.54, 5.43, 8.3], [2.32, 6.1, 9.41], [0.17, 7.42, 3.52]], "W": [[5.6, 3.39, 0.59], [7.2, 6.53, 1.66], [8.76, 0.77, 3.83], [5.46, 9.12, 10.04], [4.61, 8.05, 5.81], [2.48, 4.48, 2.3]], "Zn": [[10.41, 6.23, 2.05], [9.16, 7.91, 4.35], [3.29, 9.9, 3.78], [3.64, 0.2, 7.21], [0.72, 9.09, 2.63], [0.47, 2.02, 10.17], [8.48, 10.45, 9.32], [5.49, 0.58, 2.12], [3.41, 4.49, 9.42], [0.95, 10.54, 5.64], [6.43, 10.56, 7.12], [10.54, 8.68, 10.54], [8.58, 6.92, 9.0], [3.24, 2.17, 4.34], [2.23, 7.38, 0.21], [0.7, 10.3, 8.46], [2.7, 10.23, 0.43], [9.04, 3.46, 1.36], [5.84, 4.84, 4.12], [1.2, 6.34, 4.65], [8.19, 9.5, 1.5], [4.09, 7.67, 2.08], [1.56, 2.6, 7.66], [7.47, 5.83, 6.43], [10.56, 5.18, 6.77], [0.59, 3.01, 5.03], [9.29, 8.75, 7.07], [0.98, 1.25, 2.4], [5.66, 2.75, 7.97], [5.7, 5.93, 8.85], [5.72, 1.85, 4.94], [8.29, 3.81, 9.17], [8.88, 4.66, 4.17]]}}, "density": {"method": "The volume that VASP's r²SCAN+rVV10 gave after the learned potential's quench.", "known_error": "It was 4% from the measured density (root mean square) in 45 oxide glasses and dense films.", "g_per_cm3": 6.24}, "thermal_conductivity": {"method": "Calculated by the harmonic theory of Allen and Feldman, in r²SCAN+rVV10 without spin, by our plane-wave PAW DFT code. That relaxed the cell's atoms again at its volume, to 0.003 eV/Å, and found its force constants by perturbation theory, at 500 eV and Γ. They were interpolated to 4×4×4 wavevectors, with the long-ranged forces of the Born charges. A mode's diffusivity sums its couplings to the others by the heat flux, and we gave that sum's delta function a Gaussian's standard deviation of 0.92 meV, which is four spacings of the lower half of the modes. The modes have Bose–Einstein statistics, and the structure is frozen at every temperature. Anharmonicity, the long free paths of sound waves, any electrons' heat and a film's interfaces are left out.", "known_error": "It usually reads low, and it failed its check on films. For about 55 bulk oxide glasses at room temperature, it gave a median 0.8 of the measured value, and 0.65 to 1.1 for eight in ten. About a quarter of those were measured as diffusivities, which we multiplied by our own heat capacities. For 19 oxide and nitride films the median was 0.8 too, but that range was 0.5 to 1.6, and it predicted the changes between one laboratory's films no better than assuming none. In–Zn and In–Ga–Zn oxides read 0.45 to 0.75, and no oxide of Hf or Zr could be checked. Other temperatures are nearly unchecked, and the cold values can be much lower still, as Si₃N₄'s was at 100 K.", "at_300_k_w_per_m_k": 0.682, "along_x_y_and_z_at_300_k_w_per_m_k": [0.707, 0.681, 0.66], "by_temperature_w_per_m_k": {"100 K": 0.42, "150 K": 0.529, "200 K": 0.601, "250 K": 0.649, "300 K": 0.682, "400 K": 0.723, "500 K": 0.746, "600 K": 0.759}}, "dielectric_response": {"method": "Perturbation theory in r²SCAN+rVV10 by our DFT code, on a shifted 2×2×2 mesh, with the ions' part from the harmonic modes at Γ. One soft mode can dominate that part in a cell.", "known_error": "These weren't themselves checked against measurements. In 356 oxide cells both constants were a median 2% above those of a method in VASP, whose static constant erred by about 25% against measured oxides. That one was 1.6 to 1.8 times too high for five of nine films with much La or Zr, and only 0.4 to 0.6 of the four highest measured constants, those of Nb₂O₅, SrTa₂O₆, LaLuO₃ and a bismuth borate.", "electronic_dielectric_constant": 4.27, "static_dielectric_constant": 17.7, "mean_born_charges_e": {"In": 3.31, "O": -2.08, "W": 5.6, "Zn": 2.18}}, "run_times": ["r²SCAN+rVV10 relaxation, perturbation theory with a field and Allen–Feldman sums in our DFT code (100 atoms): 586 s on 16 vCPUs (AMD EPYC)."]}